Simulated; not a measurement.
{"formula": "Sr3Ta5O15", "space_group": "P4/mbm", "property": "band gap", "method": {"name": "HSE06, without phonons or spin–orbit coupling, but for the values that name the coupling", "program": "dft", "known_error": "In our tests HSE06 closed several narrow gaps, of up to 0.3 eV, and an optical one of 0.75 eV. A zero can also be false where the real crystal has a lower symmetry."}, "notes": ["The calculation keeps the crystal's symmetry, so it could miss a gap that needs orbitals or charges to order, or atoms to pair."], "caution": "The crystal's structure or ground state is in some doubt; see the notes after the results.", "structure": {"cell": {"a": 12.464, "c": 3.946}, "sites": [["Sr", "2a", 0, 0, 0], ["Sr", "4g", 0.1641, 0.6641, 0], ["Ta", "2c", 0, 0.5, 0.5], ["Ta", "8j", 0.0808, 0.21, 0.5], ["O", "2d", 0, 0.5, 0], ["O", "4h", 0.2692, 0.7692, 0.5], ["O", "8i", 0.0832, 0.2055, 0], ["O", "8j", 0.008, 0.6588, 0.5], ["O", "8j", 0.0621, 0.8637, 0.5]], "relaxed_in": "r²SCAN", "starting_structure": "a calculated one from the Materials Project"}, "values": {"band_gap_eV": 0.0, "band_gap_with_spin_orbit_eV": 0.0}, "ground_state": {"method": "r²SCAN", "program": "dft", "energy_above_hull_meV_per_atom": 32, "band_gap_eV": 0.0, "band_gap_with_spin_orbit_eV": 0.0, "magnetic_order": "none"}, "notes_on_the_results": {"notes": ["When HSE06 is made self-consistent with spin–orbit coupling, there is still no gap.", "The remaining notes are on the crystal's structure and ground state.", "The ground state's Fermi level lies about 0.5 eV above a gap of about 3.1 eV, with 2 electrons between them for every 46 atoms. A functional without exact exchange, or a high symmetry, can spread out a carrier that the real crystal traps."]}, "run_times": {"this_property": ["HSE06 single point with band energies (46 atoms, 32 k-points, bands at 1 k-point): 6.0 min on 32 vCPUs (Intel Xeon).", "HSE06 single point (46 atoms, 32 k-points): 2.7 min on 32 vCPUs (AMD EPYC).", "r²SCAN+SOC single point with band energies (46 atoms, 81 k-points, with a search for the band edges over many further k-points): 74 s on 16 vCPUs (AMD EPYC).", "HSE06+SOC single point (46 atoms, 32 k-points): 16 min on 16 vCPUs (AMD EPYC).", "Together these used 9.2 vCPU-hours."]}}